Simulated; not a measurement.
{"formula": "Ge8Se7S", "space_group": "P-1", "property": "point defect", "of": {"defect": "S on Ge's site", "site": ["Ge", "2i", 0.3495, 0.4641, 0.1214]}, "method": {"name": "DD-RSH-CAM supercell at one k-point, with the atoms relaxed from where r²SCAN+rVV10 left them after a search in PBEsol, and corrected for its size, with r²SCAN+rVV10's changes of energy in a larger supercell of 192 atoms", "program": "VASP 6.6.1, with our DFT code for the band gap and the permittivities, and pydefect 0.10.1 for the correction", "known_error": "This sort of defect wasn't checked systematically, but donors' levels deeper than 0.1 eV were 0.4 eV from measured ones on average, and anion vacancies' 0.2 eV; those tests had no larger supercell and no relaxation in the hybrid."}, "notes": ["Only the nearest neighbours are listed, so longer bonds may be left out. An element's sites are numbered in the order in which the structure lists them."], "caution": "Some of these results are doubtful; see the notes after them.", "values": {"host_band_gap_eV": 1.41, "stable_charges": null, "transition_levels": [{"charges": "0/-2", "above_valence_band_eV": null, "below_conduction_band_eV": null}]}, "structure": {"cell": {"a": 8.805, "b": 8.805, "c": 11.539, "alpha": 73.81, "beta": 73.65, "gamma": 62.17}, "sites": [["Ge", "2i", 0.088, 0.2162, 0.1227], ["Ge", "2i", 0.0898, 0.4721, 0.6256], ["Ge", "2i", 0.1533, 0.0244, 0.8768], ["Ge", "2i", 0.1587, 0.7781, 0.3762], ["Ge", "2i", 0.3332, 0.7267, 0.6297], ["Ge", "2i", 0.3495, 0.4641, 0.1214], ["Ge", "2i", 0.4004, 0.2845, 0.8785], ["Ge", "2i", 0.409, 0.0274, 0.3754], ["Se", "2i", 0.0305, 0.5211, 0.1459], ["Se", "2i", 0.1023, 0.0964, 0.3512], ["Se", "2i", 0.1471, 0.1537, 0.6481], ["Se", "2i", 0.2808, 0.7701, 0.1469], ["Se", "2i", 0.358, 0.3437, 0.3496], ["Se", "2i", 0.3936, 0.4076, 0.6505], ["Se", "2i", 0.4698, 0.9778, 0.8529], ["S", "2i", 0.2156, 0.7361, 0.8467]], "relaxed_in": "r²SCAN+rVV10", "starting_structure": "an ordered model of a disordered alloy, made by putting other elements into a structure from the Materials Project or the Crystallography Open Database and relaxing it with the learned potential PET-OMat"}, "ground_state": {"method": "r²SCAN+rVV10", "program": "our DFT code", "energy_above_hull_meV_per_atom": 30, "magnetic_order": "none"}, "notes_on_the_results": {"notes": ["Charges from +2 to −2 were calculated, in a supercell of 96 atoms whose images lie 12.4 Å apart. There, at one mean-value k-point, away from Γ, VASP relaxed 47 defect structures with PBEsol, and then, with r²SCAN+rVV10, the best at each charge that the defect held. A relaxation stops, often at its first step in the second functional, once it is predicted to gain under 4 meV more in the first or 8 meV in the second, and that gain is counted. One that runs out of steps may have up to 50 meV left. The size correction (after Kumagai and Oba) uses a static permittivity of 17 to 22 by axis. Each of three sites of Ge had its own search through the charges. The numbers here are for the site Ge6, on which the defect costs least in r²SCAN+rVV10, to within 0.05 eV, at a charge of 0. Of the eight sites that Ge has, only three were calculated.", "VASP then relaxed the perfect cell and five of the defect's structures in DD-RSH-CAM, on the same lattice but without dispersion forces. The perfect cell's atoms moved by up to 0.03 Å, which gained 0.15 eV, and the defect's structures were given the same moves beforehand. The valence-band top is the perfect cell's highest level, moved by r²SCAN's step from its k-point to the true top. The gap of 1.41 eV is DD-RSH-CAM's by our DFT code on r²SCAN's structure, plus the 0.04 eV by which relaxing widened it at the cell's k-point. DD-RSH-CAM's share of exact exchange falls from 100% at short range to 8% at long range, which is the inverse of the crystal's electronic permittivity, and is half way between at 0.4 Å.", "With r²SCAN+rVV10, VASP also relaxed the states that are stable or nearly so in a larger supercell, of 192 atoms whose images lie 16.4 Å apart, and corrected them likewise. That changed their energies by +0.04 eV at +2, +0.02 eV at +1, +0.02 eV at 0 and −0.06 eV at −2. DD-RSH-CAM wasn't run in that cell, and its energies at those charges are given the same changes.", "As the Fermi level rises through the gap, the defect's charge seems to go from 0 to −2. (0/−2) isn't settled: at a charge of −1, the search for a trapped hole found only one that has at most a quarter of its orbital on any one atom, and whose depth this method can't give. Such a carrier can still be a small polaron that one atom shares with its neighbours. By r²SCAN or r²SCAN+rVV10, with the self-interaction taken out, most that we examined had over two thirds of their orbital on seven atoms. Whatever that state's energy, the charges 0 and −2 cross 0.75 eV above the valence-band top and 0.66 eV below the conduction-band bottom. The charge of 0 may not be stable at all, since the state at a charge of −1 may lie lower. No positive state was found to be stable in the gap (though +1 misses by under 0.01 eV).", "Counting from the valence-band top, the study from r²SCAN+rVV10's energies, in HSE06's gap of 1.4 eV, has (0/−2) unsettled at 0.66 eV.", "At a charge of 0, it has 2 Se at 2.21 Å, where Ge had 3 Se at 2.54 Å (of which 1 Se is now 3.39 Å away), and lies 0.6 Å off the site. At a charge of −2, it has 1 Se at 2.19 Å and 1 Ge at 2.39 Å, where Ge had 3 Se at 2.54 Å (of which 2 Se are now 3.19 to 3.71 Å away), and lies 1.2 Å off the site.", "At a charge of +2 it can rearrange, but the best such structure that was found misses being stable by 0.30 eV where it comes nearest: it has 3 Se at 2.23 to 2.30 Å, where Ge had 3 Se at 2.54 Å, and lies 0.6 Å off the site.", "The defect's own relaxation in DD-RSH-CAM gained 0.03 eV at +2, 0.04 eV at +1, 0.03 eV at 0 and 0.05 eV at −2.", "The levels on the other sites are only for information, and are from r²SCAN+rVV10's energies in the first supercell, counted from HSE06's valence-band top. On Ge2 it costs 0.08 eV more in mid-gap, and has no level in the gap. On Ge5 it costs 0.13 eV more in mid-gap, and has no level in the gap.", "These further numbers aren't settled. A state at a charge of −1 isn't counted, since a carrier is held only weakly or loosely, and a distortion that wasn't calculated might trap it. If it is counted, then by DD-RSH-CAM's own states, at +2, +1, 0, −1 and −2, the metastable (−1/−2) lies 0.52 eV above the valence-band top, and the uncounted state at a charge of −1 misses being stable by 0.24 eV.", "The remaining notes are on the crystal's structure and ground state.", "At its size, the gap in r²SCAN+rVV10 is typically 20 to 40% too narrow, by our tests, and can be under half the real one."]}, "run_times": {"this_property": ["Our DFT code, r²SCAN DFPT permittivity and Born charges with their ground state (32 atoms, 48 k-points, 100-point k-mesh for the density and further k-points of its own for the field's response): 9.8 min on 32 vCPUs (AMD EPYC).", "Our DFT code, RPA@r²SCAN dielectric matrix at one q-point with its ground state (32 atoms, 1 k-point, 3,118 empty bands, 100 eV screening cutoff): 2.0 min on 16 vCPUs (AMD EPYC).", "Our DFT code, DD-RSH-CAM single point (32 atoms, 12 k-points): 5.9 min on 32 vCPUs (Intel Xeon).", "Our DFT code, DD-RSH-CAM's screened stand-in single point with band energies (32 atoms, 12 k-points, bands at 9 k-points): 7.8 min on 32 vCPUs (AMD EPYC).", "Our DFT code, r²SCAN single point, 2 runs (32 atoms): 56 s (18 k-points) and 95 s (60 k-points) on 4 vCPUs (Intel Xeon).", "Our DFT code, r²SCAN single point with band energies (32 atoms, 18 k-points, bands at 68 k-points): 4 s on one H100 GPU.", "Our DFT code, r²SCAN single point with band energies, 2 runs (32 atoms): 54 s (32 k-points, bands at 4 k-points) and 77 s (18 k-points, bands at 52 k-points) on 4 vCPUs (Intel Xeon 6975P-C).", "Our DFT code, HSE06 single point with band energies (32 atoms, 12 k-points, bands at 9 k-points): 14 min on 32 vCPUs (Intel Xeon).", "Our DFT code, r²SCAN DFPT Γ-point phonons, permittivity and Born charges with their ground state (32 atoms, 48 k-points, 100-point k-mesh for the density and further k-points of its own for the field's response): 9.6 min on 32 vCPUs (AMD EPYC).", "pydefect, finite-size charge corrections, 54 runs: 2 to 4 s each on 4 vCPUs, summing to 2.1 min.", "Its runs, timed or not, include those on the perfect crystal, and the semilocal search for the defect's structures."]}}